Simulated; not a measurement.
{"material": "amorphous Zn₇₄Al₁₈In₈ oxide", "family": "amorphous oxide semiconductors", "design": {"base": "Zn", "second": "In", "second_percent": 8, "third": "Al", "third_percent": 18, "fourth": null, "fourth_percent": 0}, "nominal_atomic_percent": {"Al": 8.45, "In": 3.76, "O": 53.05, "Zn": 34.74}, "method": "One cell of this glass, which learned potentials quenched from the melt and DFT then relaxed. One cell's values scatter about the glass's. Springs kept the hot anions from pairing. So fast a quench leaves more disorder than a real glass has, and the composition may really crystallise or unmix. VASP then calculated the cells in r²SCAN+rVV10 at one k-point, without spin. A cell counts as relaxed if no force is over 0.15 eV/Å. A learned potential proposes how the ions follow a strain or a field, and directions in which it slides are pinned. That can leave one cell's modulus a fifth too high. The moduli are Voigt's averages, an upper bound. Neighbours are counted within 1.32 times the cation's usual distance to its three nearest anions, and their means are over the cations. The mean bond length averages each kind of bond's median. The formation energy is from the elements' crystals and molecules, whose runs had their own cutoff and k-meshes, with no correction. The electrons' responses are plain r²SCAN's. ε∞ is from our DFT code, by perturbation theory on a 3×3×3 mesh, with the cells as VASP had relaxed them. The ions' part of κ is VASP's, with Born charges from a finite field at one k-point. The spectrum is VASP's, of independent electrons on a 3×3×3 mesh, with the empty bands raised by HSE06's shift. Tauc's line is fitted where α is 30,000 to 200,000 per cm, and no gap is given where it ends well below the cells' lowest transitions. The index is at 633 nm, from our DFT code's ε∞, with that spectrum's dispersion.", "check_against_measurements": {"summary": "Against measurements on dense films and bulk glasses of oxides and oxynitrides, this method's mean error, and its root-mean-square error in a change, were: density 1% low and 5% (45 cases); Young's modulus 18% low and 21% (29 cases); index 1% high and 3% (34 cases); dielectric constant κ 3% low and 37% (76 cases); Tauc gap 13% low and 23% (31 cases, and 1 with no value). Over amorphous materials of all sorts, they were 1% high and 2% for 50 bond lengths, and 1% high and 13% for 53 coordination numbers. No formation energy or thermal conductivity was compared. Those cases had ε∞ from VASP's finite field at one k-point, so the index and κ with our DFT code's ε∞ haven't been compared with measurements.", "properties": {"density": {"bar": "met", "least_change_taken_as_resolved": "12%"}, "Young's modulus": {"bar": "missed, with an error in a change of 21% (23% among films), against a bar of 11% and 64% for predicting no change", "least_change_taken_as_resolved": "26%"}, "refractive index": {"bar": "missed, with an error in a change of 4.1% among films, against a bar of 3.5% and 19% for predicting no change", "least_change_taken_as_resolved": "7%"}, "dielectric constant κ": {"bar": "missed, with an error in a change of 37% (45% among films), against a bar of 15% and 90% for predicting no change", "least_change_taken_as_resolved": "57%"}, "mean bond length": {"bar": "missed, with an error in a change of 2.7% among films, against a bar of 2% and 22% for predicting no change", "least_change_taken_as_resolved": "4%"}, "mean coordination number": {"bar": "missed, with an error in a change of 13% (15% among films), against a bar of 10% and 69% for predicting no change", "least_change_taken_as_resolved": "17%"}}}, "atoms_in_the_cell": {"Al": 8, "In": 4, "O": 52, "Zn": 34}, "density_g_per_cm3": 5.139, "youngs_modulus_gpa": 104.172, "mean_coordination": 4.283, "mean_bond_length_angstrom": 1.972, "formation_energy_ev_per_atom": -1.907, "static_dielectric_constant": 10.494, "refractive_index": 1.99, "bulk_modulus_gpa": 107.093, "shear_modulus_gpa": 38.932, "electronic_dielectric_constant": 3.789, "hse06_gap_between_levels_at_gamma_ev": 2.841, "failures": [], "structure_from_the_learned_potential": {"cubic_cell_side_angstrom": 10.685, "positions_angstrom": {"Al": [[1.772, 7.071, 6.434], [10.053, 3.345, 3.572], [8.923, 3.693, 6.774], [6.243, 10.183, 3.854], [8.581, 8.349, 2.941], [9.637, 4.679, 9.707], [9.621, 9.938, 10.064], [4.574, 6.76, 7.703]], "In": [[1.529, 10.11, 7.515], [3.333, 8.875, 10.145], [2.127, 6.002, 9.996], [7.35, 5.471, 3.234]], "O": [[3.468, 9.691, 8.239], [5.464, 2.42, 5.659], [8.541, 7.079, 4.199], [2.099, 3.25, 6.19], [8.006, 9.06, 9.919], [6.09, 1.121, 10.339], [8.117, 2.266, 7.508], [9.393, 2.004, 2.68], [6.072, 10.516, 7.547], [7.51, 0.333, 4.743], [1.129, 5.759, 5.445], [4.003, 4.024, 4.07], [0.076, 0.391, 5.303], [3.534, 7.263, 6.344], [4.851, 5.057, 7.372], [3.042, 0.293, 0.024], [6.261, 7.317, 7.691], [2.436, 4.146, 9.101], [9.351, 4.873, 3.033], [9.798, 9.387, 3.607], [10.13, 3.907, 8.147], [1.094, 6.52, 8.018], [8.786, 6.18, 9.25], [1.906, 7.793, 0.496], [10.654, 9.286, 8.791], [9.222, 7.632, 1.481], [3.863, 6.979, 9.279], [6.111, 6.006, 4.826], [1.078, 8.629, 6.048], [7.923, 5.063, 6.658], [5.017, 9.17, 0.703], [0.922, 1.362, 7.989], [0.917, 2.251, 0.327], [10.473, 10.125, 0.879], [7.003, 9.071, 2.646], [9.011, 0.924, 9.912], [2.923, 5.076, 1.191], [4.299, 6.901, 2.84], [6.194, 4.066, 9.499], [8.597, 3.568, 10.612], [0.804, 7.026, 2.904], [5.213, 0.669, 3.002], [5.297, 9.148, 4.908], [6.161, 3.868, 2.42], [1.054, 3.552, 3.181], [9.809, 3.21, 5.337], [8.76, 8.278, 6.841], [2.902, 0.266, 5.919], [2.135, 10.156, 2.621], [3.83, 2.03, 8.35], [6.824, 6.236, 1.243], [0.263, 5.137, 0.116]], "Zn": [[1.384, 0.515, 1.07], [6.656, 10.117, 0.181], [0.553, 8.819, 2.076], [1.793, 10.459, 4.431], [5.249, 2.458, 3.651], [4.378, 3.835, 8.801], [2.174, 4.303, 4.542], [2.535, 6.87, 2.141], [6.924, 5.436, 8.293], [9.835, 1.745, 8.43], [4.476, 9.83, 6.489], [1.315, 4.476, 7.504], [10.308, 6.051, 1.654], [3.982, 10.682, 1.739], [7.24, 9.025, 7.935], [10.011, 7.502, 8.206], [9.611, 2.007, 0.78], [6.793, 4.248, 0.618], [0.679, 2.017, 6.024], [4.67, 7.356, 4.684], [7.544, 6.891, 5.997], [4.419, 4.899, 2.399], [8.033, 7.229, 0.025], [5.67, 7.744, 1.774], [9.248, 0.577, 3.918], [6.867, 1.206, 6.358], [10.358, 6.296, 4.341], [4.795, 0.551, 9.02], [2.143, 2.132, 9.414], [7.293, 2.285, 9.424], [1.525, 3.766, 1.32], [5.263, 4.405, 5.628], [3.657, 2.041, 6.402], [9.904, 9.207, 5.584]]}}, "structure_relaxed_by_dft": {"cubic_cell_side_angstrom": 10.642, "positions_angstrom": {"Al": [[1.759, 7.05, 6.398], [9.996, 3.332, 3.552], [8.902, 3.693, 6.735], [6.229, 10.161, 3.802], [8.553, 8.359, 2.882], [9.601, 4.665, 9.659], [9.545, 9.904, 10.017], [4.551, 6.749, 7.697]], "In": [[1.546, 10.072, 7.487], [3.289, 8.866, 10.109], [2.127, 5.969, 9.963], [7.308, 5.467, 3.225]], "O": [[3.481, 9.627, 8.198], [5.479, 2.418, 5.628], [8.449, 7.107, 4.15], [2.13, 3.25, 6.159], [7.933, 9.047, 9.92], [6.104, 1.075, 10.367], [8.105, 2.267, 7.468], [9.294, 2.018, 2.654], [6.077, 10.48, 7.504], [7.504, 0.307, 4.708], [1.099, 5.741, 5.426], [3.975, 3.996, 4.044], [0.067, 0.395, 5.285], [3.517, 7.24, 6.327], [4.82, 5.045, 7.358], [2.972, 0.329, 0.014], [6.234, 7.3, 7.675], [2.435, 4.094, 9.098], [9.307, 4.875, 3.049], [9.788, 9.346, 3.583], [10.1, 3.895, 8.11], [1.113, 6.504, 7.993], [8.746, 6.154, 9.193], [1.873, 7.771, 0.505], [10.611, 9.257, 8.763], [9.19, 7.591, 1.453], [3.862, 6.955, 9.286], [6.076, 5.976, 4.816], [1.087, 8.616, 5.989], [7.922, 5.078, 6.606], [4.934, 9.148, 0.73], [0.96, 1.359, 7.95], [0.878, 2.236, 0.312], [10.357, 10.101, 0.898], [7.016, 9.162, 2.489], [8.963, 0.934, 9.837], [2.907, 5.048, 1.185], [4.272, 6.855, 2.836], [6.182, 4.014, 9.454], [8.57, 3.571, 10.576], [0.788, 6.983, 2.909], [5.188, 0.675, 2.963], [5.319, 9.094, 4.847], [6.155, 3.847, 2.421], [1.039, 3.494, 3.154], [9.784, 3.192, 5.308], [8.718, 8.267, 6.824], [2.915, 0.251, 5.88], [2.104, 10.099, 2.61], [3.869, 1.981, 8.315], [6.778, 6.212, 1.229], [0.269, 5.123, 0.101]], "Zn": [[1.315, 0.523, 1.098], [6.673, 10.098, 0.488], [0.546, 8.747, 2.006], [1.762, 10.31, 4.444], [5.239, 2.448, 3.638], [4.365, 3.797, 8.779], [2.147, 4.302, 4.504], [2.511, 6.83, 2.155], [6.891, 5.393, 8.241], [9.839, 1.761, 8.39], [4.499, 9.797, 6.444], [1.342, 4.432, 7.49], [10.26, 6.005, 1.648], [3.901, 10.633, 1.756], [7.218, 8.999, 7.979], [9.968, 7.462, 8.174], [9.547, 2.004, 0.766], [6.772, 4.199, 0.615], [0.711, 2.014, 5.981], [4.634, 7.313, 4.672], [7.482, 6.914, 5.973], [4.407, 4.855, 2.369], [7.982, 7.2, 0.001], [5.582, 7.674, 1.701], [9.243, 0.574, 3.87], [6.885, 1.204, 6.319], [10.271, 6.298, 4.338], [4.863, 0.521, 8.999], [2.193, 2.045, 9.414], [7.274, 2.229, 9.383], [1.512, 3.734, 1.295], [5.219, 4.391, 5.611], [3.67, 2.026, 6.373], [9.837, 9.197, 5.568]]}}, "run_times": ["r²SCAN response to a field in our DFT code, 4 runs (98 to 100 atoms): 25 to 31 s each on one H100."]}